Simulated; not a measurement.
{"formula": "C22H16N2O", "space_group": "P1", "property": "relaxed structure and formation energy", "method": {"name": "r²SCAN+rVV10", "program": "dft", "known_error": "On molecular and organic crystals with hydrogen in our tests, none with a Hubbard U, it put 14 formation energies 0.1 eV per atom below their measured enthalpies, and made volumes 5% too small, on average. Its competing phases and elements may have used any of our builds. Put on one zero, their energies agreed within 0.13 meV per atom in nine of ten, but about one magnetic run in fifty ended in another state."}, "notes": ["The hull is built from a list of measured and predicted phases of these elements, in the same method. Most of those were relaxed by a learned potential and then loosely by DFT, which in a few left the potential's cell as it was.", "The formation energy leaves out zero-point energy, which matters with so much hydrogen.", "The cohesive energy is relative to free atoms, and not to free molecules.", "An organic compound can lie far above the hull and still keep, since its bonds change only over high barriers.", "The groups are judged by their atoms' distances, and leave out bonds to metals.", "A label such as C1 counts that element's sites, in the structure's order.", "The formation energy is relative to graphite, H₂ molecules, O₂ molecules and N₂ molecules.", "Our list of phases has no other structure of this formula, so none was compared.", "In a crystal of molecules, the gap in r²SCAN+rVV10 was typically 35 to 45% narrower than by G₀W₀ in our tests."], "values": {"formation_energy_eV_per_atom": 0.013, "energy_above_hull_meV_per_atom": 227, "cohesive_energy_eV_per_atom": 5.34, "band_gap_eV": 2.71, "gap_is_direct": true, "least_direct_gap_eV": 2.71, "density_g_per_cm3": 1.41, "volume_Å3_per_atom": 9.35, "magnetic_order": "none", "covalent_groups_of_non_metals_per_formula_unit": {"C22H16N2O": 1}, "dimensions_of_bonding": 0, "is_polar": true, "nearest_neighbours_Å": {"C–H": 1.08, "C–O": 1.22, "C–C": 1.33, "C–N": 1.39}, "neighbours": {"C1, C13 and C19": "3 C at 1.38 to 1.52 Å", "C2 and C21": "2 C at 1.38 to 1.41 Å and 1 N at 1.42 to 1.43 Å", "C3, C4, C5, C6, C7, C8, C9, C10, C11, C12, C14, C16, C18, C20 and C22": "1 H at 1.08 to 1.09 Å and 2 C at 1.33 to 1.49 Å (C–C–C 117 to 121°)", "C15": "1 H at 1.10 Å, 1 N at 1.49 Å and 2 C at 1.49 and 1.52 Å", "C17": "1 O at 1.22 Å, 1 N at 1.39 Å and 1 C at 1.49 Å", "H1, H2, H3, H4, H5, H6, H7, H8, H9, H10, H11, H12, H13, H14, H15 and H16": "1 C at 1.08 to 1.10 Å", "O": "1 C at 1.22 Å", "N1 and N2": "2 C at 1.39 to 1.49 Å and 1 N at 1.43 Å"}, "lowest_mixture_of_other_formulas": [{"formula": "C", "share_of_atoms": 0.488}, {"formula": "CH4", "space_group": "I-43m", "share_of_atoms": 0.244, "formation_energy_eV_per_atom": -0.258, "structure_is_from": "the Materials Project"}, {"formula": "NH3·H2O", "space_group": "Pbca", "share_of_atoms": 0.171, "formation_energy_eV_per_atom": -0.675}, {"formula": "NH3", "space_group": "P2_13", "share_of_atoms": 0.098, "formation_energy_eV_per_atom": -0.365, "structure_is_from": "the Materials Project"}], "energy_above_that_mixture_meV_per_atom": 227}, "measured": ["Measured at an unlisted temperature: a = 5.363 Å, b = 9.157 Å, c = 9.375 Å, α = 115.20°, β = 93.55° and γ = 98.47° (Kumar et al., The Journal of organic chemistry, 2018; COD 4035179). The relaxed volume is 6.0% smaller. In the measured cell, the relaxed fractional coordinates put every atom but H within 0.11 Å of its measured place, and every H within 0.29 Å. A measured place of H is often rough, above all where it was found with X-rays, which hardly see H and put it too near the atom that it is bonded to.", "Measured: volume 9.95 Å³/atom (293 K, diffraction)."], "structure": {"cell": {"a": 5.17, "b": 9.035, "c": 9.251, "alpha": 115.36, "beta": 93.24, "gamma": 98.04}, "sites": [["C", "1a", 0, 0, 0], ["C", "1a", 0.0088, 0.902, 0.8344], ["C", "1a", 0.0717, 0.3999, 0.5934], ["C", "1a", 0.1092, 0.3042, 0.6754], ["C", "1a", 0.2005, 0.1372, 0.0861], ["C", "1a", 0.2211, 0.9389, 0.7621], ["C", "1a", 0.2087, 0.7438, 0.2836], ["C", "1a", 0.3038, 0.9141, 0.3469], ["C", "1a", 0.3537, 0.6424, 0.3188], ["C", "1a", 0.4104, 0.1759, 0.0134], ["C", "1a", 0.4204, 0.0748, 0.8518], ["C", "1a", 0.5433, 0.983, 0.4466], ["C", "1a", 0.5909, 0.7119, 0.4228], ["C", "1a", 0.634, 0.8016, 0.0012], ["C", "1a", 0.6526, 0.6883, 0.8302], ["C", "1a", 0.6849, 0.883, 0.4865], ["C", "1a", 0.7339, 0.5937, 0.453], ["C", "1a", 0.7929, 0.9496, 0.0778], ["C", "1a", 0.8042, 0.5472, 0.7975], ["C", "1a", 0.8373, 0.45, 0.8761], ["C", "1a", 0.9206, 0.5219, 0.6586], ["C", "1a", 0.9943, 0.3287, 0.8145], ["H", "1a", 0.029, 0.2535, 0.8761], ["H", "1a", 0.0222, 0.6904, 0.2059], ["H", "1a", 0.161, 0.3822, 0.4854], ["H", "1a", 0.192, 0.2125, 0.2134], ["H", "1a", 0.2315, 0.2099, 0.631], ["H", "1a", 0.2335, 0.8602, 0.6366], ["H", "1a", 0.1914, 0.9921, 0.317], ["H", "1a", 0.2822, 0.5093, 0.2678], ["H", "1a", 0.453, 0.6339, 0.7649], ["H", "1a", 0.5657, 0.2809, 0.0848], ["H", "1a", 0.4841, 0.7591, 0.059], ["H", "1a", 0.5853, 0.0999, 0.7935], ["H", "1a", 0.6206, 0.1154, 0.4949], ["H", "1a", 0.7443, 0.4675, 0.9831], ["H", "1a", 0.7743, 0.0337, 0.2011], ["H", "1a", 0.8697, 0.9385, 0.5655], ["O", "1a", 0.7423, 0.4556, 0.3462], ["N", "1a", 0.7893, 0.775, 0.743], ["N", "1a", 0.8611, 0.6428, 0.6067]], "relaxed_in": "r²SCAN+rVV10", "before_relaxation": {"source": "a measured one from the Crystallography Open Database", "space_group": "P1", "cell": {"a": 5.363, "b": 9.157, "c": 9.375, "alpha": 115.2, "beta": 93.55, "gamma": 98.47}, "sites": [["C", "1a", 0, 0, 0], ["C", "1a", 0.0062, 0.9045, 0.8364], ["C", "1a", 0.064, 0.4124, 0.5992], ["C", "1a", 0.1013, 0.3187, 0.6805], ["C", "1a", 0.1943, 0.1354, 0.0869], ["C", "1a", 0.2103, 0.9418, 0.7666], ["C", "1a", 0.225, 0.7475, 0.2887], ["C", "1a", 0.319, 0.9146, 0.3502], ["C", "1a", 0.3648, 0.6477, 0.3266], ["C", "1a", 0.395, 0.1726, 0.0163], ["C", "1a", 0.4066, 0.0764, 0.8572], ["C", "1a", 0.5493, 0.9816, 0.4487], ["C", "1a", 0.5911, 0.7166, 0.4295], ["C", "1a", 0.6479, 0.8051, 0.0007], ["C", "1a", 0.6611, 0.6917, 0.8303], ["C", "1a", 0.6858, 0.8861, 0.4906], ["C", "1a", 0.7281, 0.6013, 0.4581], ["C", "1a", 0.7985, 0.9473, 0.0744], ["C", "1a", 0.8076, 0.553, 0.7955], ["C", "1a", 0.8403, 0.4576, 0.8767], ["C", "1a", 0.9161, 0.5311, 0.6638], ["C", "1a", 0.9933, 0.3379, 0.8117], ["H", "1a", 0.0194, 0.271, 0.8607], ["H", "1a", 0.0698, 0.7015, 0.2226], ["H", "1a", 0.1343, 0.3962, 0.5067], ["H", "1a", 0.1881, 0.2013, 0.1938], ["H", "1a", 0.2046, 0.2408, 0.6431], ["H", "1a", 0.2174, 0.8775, 0.6595], ["H", "1a", 0.2275, 0.9814, 0.3254], ["H", "1a", 0.3051, 0.5347, 0.2823], ["H", "1a", 0.4864, 0.6429, 0.776], ["H", "1a", 0.5239, 0.263, 0.0758], ["H", "1a", 0.5288, 0.7725, 0.0546], ["H", "1a", 0.5445, 0.101, 0.8105], ["H", "1a", 0.6137, 0.0935, 0.4876], ["H", "1a", 0.7653, 0.472, 0.9675], ["H", "1a", 0.7771, 0.0173, 0.1773], ["H", "1a", 0.839, 0.9335, 0.5587], ["O", "1a", 0.7348, 0.4656, 0.356], ["N", "1a", 0.7917, 0.7792, 0.7445], ["N", "1a", 0.8618, 0.6502, 0.6098]]}}, "notes_on_the_results": {"notes": ["DFT reaches this structure both by itself and after a learned potential has taken the relaxation's first steps. No distortion of lower symmetry was looked for, except any that an order of spins or orbitals brings, so the crystal may be unstable against one.", "Its volume ends 6% smaller than in the measured structure from which it began. The calculation leaves out thermal and zero-point expansion.", "The strongest bonds, judged by their lengths, form separate C₂₂H₁₆ON₂ groups, and the shortest contact between those is H–O at 2.29 Å. Between atoms other than H it is C–O at 3.21 Å.", "No moments survive from a start with parallel spins.", "The band gap is direct, at Γ."]}, "run_times": {"relaxation_and_ground_state": ["The learned potential PET-MAD, first guess at the structure, which DFT may not use (41 atoms): 26 s on 4 vCPUs (Intel Xeon).", "r²SCAN+rVV10 single point, 2 runs (41 atoms, 36 k-points, spin-polarised): 17 to 19 s each on 16 vCPUs (AMD EPYC).", "r²SCAN+rVV10 relaxation, 4 runs (41 atoms): from 11 s (36 k-points, 2 steps) to 22 s (112 k-points, 2 steps) on 16 vCPUs (AMD EPYC), summing to 70 s.", "r²SCAN+rVV10 single point with band energies, 2 runs (41 atoms, 36 k-points): 10 s (bands at 7 k-points) and 38 s (bands at 112 k-points) on 16 vCPUs (AMD EPYC).", "Together these used 43 vCPU-minutes."]}}